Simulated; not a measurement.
{"material": "amorphous Al₀.₈Er₀.₂O₁.₅ on 4H-SiC", "family": "amorphous insulators on GaN and silicon carbide", "design": {"channel": "4H-SiC", "host": "Al", "guest": "Er", "share": 0.2, "nitrogen": 0}, "what": "one cell of amorphous Al₀.₈Er₀.₂O₁.₅", "formula": "Al37Er9O69", "method": "Quenched from the melt with the learned potential PET-MAD, which also gave the vibrations, and relaxed with its cell in r²SCAN (our DFT code). The gap with vibrations is from one snapshot, so its difference from the gap at rest is noisy. A gap is at Γ. It passes over one filled level for every 20 anions, and up to as many empty ones that are spread over fewer than ten atoms. Our DFT code is version 0.2.0, and VASP is version 6.6.1, in our patched build r10. PET-MAD gives forces in two ways, as the gradient of its energy and by a quicker direct prediction, which needn't agree with it. This cell was quenched with the gradient, and the glasses in the method's own check against measurements with the direct forces. The optical permittivity is from r²SCAN in VASP.", "check_against_measurements": {"summary": "Barriers for holes were compared with 18 photoemission values from three groups, mostly of simple oxides on GaN. A change of insulator within one group's values was 0.63 eV off, against 1.03 eV for predicting no change, but among the metal oxides alone it was hardly better than predicting no change. Barriers for electrons failed the same check (1.6 eV off, no better than no change), and oxynitrides, the interface's own dipole and the other properties are unchecked.", "properties": {"barrier for holes": {"bar": "missed, with an error in a change of 0.63 eV, where 0.5 was allowed and predicting no change gives 1.03", "least_change_taken_as_resolved": "0.65 eV"}}, "failed": {"barrier for electrons": "an error in a change of 1.63 eV, against a bar of 0.50 and 1.60 for predicting no change"}}, "known_limit": "Against 12 measured cases on GaN and SiC, ten of this method's conduction edges were within about 0.8 eV, as often high as low. MgO's was about 3 eV too low, and that of an oxide of Al and Ti 1.5 eV too high. So a change in the barrier for electrons between insulators was no better than predicting none. Where our DFT code holds a lanthanide's 4f shell in the core, it uses pslibrary's PAW files with an added f projector. That projector was set by agreement with VASP, so a repeat in VASP isn't wholly independent.", "caveats": ["The learned potential treated Er as Y. DFT has Er with its 4f shell in the core, so the edges leave out any 4f levels.", "By our own rule, a cell is partly crystallised if its cations' strongest Bragg peak is over half a perfect crystal's. Glassy ones have 0.15 to 0.4 of it, and some lie between.", "The hybrid's gaps of these glasses can miss those of real films by about 2 eV either way. Silica's is 9.9 eV against a measured 8.9 (Afanas'ev and Stesmans, 2000), and MgO's barriers on GaN are 2.3 eV for holes and 0.1 for electrons, against a measured 1.2 and 2.8 (Supardan and colleagues, 2019)."], "quench_ps": 13.8, "partly_crystallised": false, "density_g_cm3": 4.192, "optical_permittivity_zz": 2.813, "gap_ev": {"r2scan": 4.199, "hse06": 5.241, "dielectric_dependent_pbe0": 7.012, "dielectric_dependent_pbe0_with_vibrations": 6.765}, "cations": {"Al": {"anions_around": 4.243, "median_bond_angstrom": 1.78}, "Er": {"anions_around": 6.889, "median_bond_angstrom": 2.304}}, "largest_force_left_ev_angstrom": 0.038, "structure_from_learned_potential": {"lattice_angstrom": [[11.289, 0.0, 0.0], [0.0, 11.289, 0.0], [0.0, 0.0, 11.289]], "sites_fractional": [["O", 0.4517, 0.8702, 0.444], ["O", 0.9279, 0.2593, 0.7806], ["O", 0.6702, 0.2099, 0.2065], ["O", 0.262, 0.589, 0.214], ["Al", 0.4621, 0.4169, 0.5955], ["O", 0.6888, 0.3761, 0.0323], ["O", 0.3667, 0.9468, 0.0268], ["Al", 0.1429, 0.6058, 0.3083], ["Al", 0.8424, 0.3533, 0.6832], ["Al", 0.5833, 0.7125, 0.9537], ["O", 0.7971, 0.1485, 0.9575], ["Al", 0.0287, 0.285, 0.1385], ["Al", 0.4044, 0.9212, 0.5899], ["O", 0.5726, 0.1085, 0.399], ["Al", 0.2374, 0.0792, 0.427], ["O", 0.9485, 0.9378, 0.0357], ["Al", 0.65, 0.5593, 0.7335], ["Al", 0.3492, 0.7504, 0.7815], ["Al", 0.0814, 0.6176, 0.9253], ["Al", 0.9112, 0.9034, 0.6888], ["O", 0.1445, 0.3012, 0.2416], ["O", 0.3509, 0.0746, 0.3167], ["O", 0.0784, 0.3727, 0.0231], ["O", 0.8187, 0.0193, 0.7255], ["Al", 0.5004, 0.9122, 0.095], ["Al", 0.8694, 0.8815, 0.1581], ["O", 0.3804, 0.5363, 0.5282], ["O", 0.43, 0.726, 0.9114], ["O", 0.6118, 0.5929, 0.3617], ["O", 0.5425, 0.0168, 0.2006], ["O", 0.8743, 0.7413, 0.7294], ["Al", 0.1151, 0.325, 0.3923], ["O", 0.8822, 0.2548, 0.1592], ["Er", 0.246, 0.4193, 0.1101], ["Er", 0.5067, 0.6883, 0.4963], ["O", 0.1334, 0.7465, 0.3864], ["Al", 0.5602, 0.4586, 0.0727], ["Al", 0.4851, 0.9878, 0.35], ["O", 0.3666, 0.1323, 0.847], ["O", 0.6694, 0.6492, 0.6029], ["O", 0.2727, 0.3434, 0.8682], ["O", 0.9315, 0.4398, 0.5863], ["O", 0.033, 0.9454, 0.7873], ["O", 0.3956, 0.2824, 0.6317], ["Al", 0.3276, 0.4916, 0.8768], ["Er", 0.2919, 0.7393, 0.0866], ["O", 0.5313, 0.4053, 0.2215], ["O", 0.4506, 0.7972, 0.1914], ["O", 0.1262, 0.0257, 0.3359], ["O", 0.4161, 0.7719, 0.6453], ["Er", 0.482, 0.2088, 0.2066], ["Al", 0.8134, 0.1481, 0.7993], ["Al", 0.3139, 0.9999, 0.8893], ["Er", 0.6334, 0.7277, 0.2205], ["O", 0.0102, 0.5973, 0.2288], ["Er", 0.2116, 0.0575, 0.1463], ["O", 0.7942, 0.0164, 0.1684], ["O", 0.1708, 0.0255, 0.9483], ["O", 0.3145, 0.2279, 0.0869], ["O", 0.5554, 0.3692, 0.4863], ["Al", 0.1541, 0.9772, 0.6793], ["Al", 0.049, 0.5027, 0.6555], ["O", 0.7855, 0.4837, 0.7578], ["Al", 0.6894, 0.0684, 0.2773], ["O", 0.1816, 0.4112, 0.6452], ["O", 0.2075, 0.2282, 0.4761], ["O", 0.678, 0.2347, 0.7901], ["O", 0.928, 0.6164, 0.9781], ["O", 0.6187, 0.8431, 0.0273], ["O", 0.1168, 0.4826, 0.4032], ["O", 0.7742, 0.2567, 0.5795], ["O", 0.9646, 0.299, 0.4013], ["O", 0.2214, 0.5625, 0.9748], ["Al", 0.826, 0.2384, 0.4342], ["Al", 0.2428, 0.2576, 0.6322], ["Al", 0.8855, 0.1038, 0.0775], ["Al", 0.0638, 0.9086, 0.935], ["O", 0.9358, 0.88, 0.3058], ["O", 0.5047, 0.0186, 0.6429], ["Al", 0.8062, 0.7203, 0.5875], ["Al", 0.8211, 0.9319, 0.4077], ["O", 0.584, 0.6091, 0.0713], ["Al", 0.0925, 0.8774, 0.3053], ["O", 0.4272, 0.438, 0.9903], ["Al", 0.6074, 0.4363, 0.3593], ["O", 0.6871, 0.6535, 0.8536], ["O", 0.0168, 0.555, 0.7964], ["O", 0.3002, 0.5977, 0.7619], ["Al", 0.3873, 0.2483, 0.9428], ["Er", 0.9067, 0.4949, 0.3834], ["O", 0.2783, 0.8968, 0.7728], ["Al", 0.8571, 0.613, 0.8316], ["O", 0.1613, 0.1423, 0.7036], ["O", 0.0495, 0.8821, 0.5866], ["Er", 0.5816, 0.1769, 0.6028], ["O", 0.7497, 0.362, 0.3556], ["O", 0.5267, 0.2141, 0.0063], ["O", 0.9165, 0.6649, 0.4916], ["O", 0.8085, 0.0888, 0.3935], ["Al", 0.7565, 0.3416, 0.1814], ["O", 0.1685, 0.8641, 0.1713], ["O", 0.8102, 0.4935, 0.1953], ["O", 0.8188, 0.8697, 0.5488], ["Al", 0.0533, 0.7406, 0.5215], ["Al", 0.891, 0.6066, 0.1292], ["Al", 0.6666, 0.2429, 0.9488], ["O", 0.1286, 0.7659, 0.9423], ["O", 0.5193, 0.4825, 0.724], ["O", 0.1297, 0.6303, 0.5998], ["Er", 0.1037, 0.2219, 0.881], ["O", 0.6881, 0.8934, 0.3324], ["O", 0.2634, 0.9894, 0.5537], ["O", 0.0427, 0.1447, 0.0718], ["O", 0.8147, 0.7391, 0.1519], ["Al", 0.2595, 0.55, 0.6187]]}, "structure_after_r2scan": {"lattice_angstrom": [[11.572, -0.061, -0.322], [-0.061, 10.877, 0.12], [-0.322, 0.12, 11.363]], "sites_fractional": [["O", 0.46, 0.8613, 0.4429], ["O", 0.9244, 0.2536, 0.7841], ["O", 0.6729, 0.2128, 0.2126], ["O", 0.2522, 0.5933, 0.2217], ["Al", 0.4531, 0.4112, 0.5687], ["O", 0.6819, 0.3684, 0.0253], ["O", 0.3665, 0.9417, 0.0308], ["Al", 0.1369, 0.6083, 0.3102], ["Al", 0.8486, 0.3554, 0.6811], ["Al", 0.5925, 0.7177, 0.9477], ["O", 0.7862, 0.147, 0.9569], ["Al", 0.0228, 0.3133, 0.1218], ["Al", 0.41, 0.9167, 0.5798], ["O", 0.5819, 0.1016, 0.3992], ["Al", 0.2462, 0.0787, 0.4243], ["O", 0.9526, 0.9504, 0.0456], ["Al", 0.659, 0.5704, 0.7207], ["Al", 0.3573, 0.7457, 0.7785], ["Al", 0.0739, 0.5893, 0.9595], ["Al", 0.9197, 0.9057, 0.6949], ["O", 0.1378, 0.2972, 0.2328], ["O", 0.3557, 0.075, 0.3191], ["O", 0.071, 0.4471, 0.055], ["O", 0.8215, 0.0089, 0.741], ["Al", 0.502, 0.9072, 0.0934], ["Al", 0.8674, 0.8875, 0.1603], ["O", 0.3603, 0.5309, 0.5132], ["O", 0.4431, 0.7284, 0.9046], ["O", 0.6031, 0.5921, 0.3651], ["O", 0.5438, 0.0111, 0.2042], ["O", 0.8848, 0.7381, 0.7282], ["Al", 0.1087, 0.3183, 0.3835], ["O", 0.886, 0.2645, 0.151], ["Er", 0.2509, 0.4258, 0.1219], ["Er", 0.5078, 0.6733, 0.5052], ["O", 0.1346, 0.749, 0.3934], ["Al", 0.5604, 0.4547, 0.0611], ["Al", 0.4875, 0.9838, 0.3492], ["O", 0.3278, 0.1428, 0.8574], ["O", 0.6791, 0.6693, 0.5957], ["O", 0.2399, 0.347, 0.9025], ["O", 0.9386, 0.4416, 0.591], ["O", 0.0412, 0.9477, 0.7946], ["O", 0.3946, 0.2806, 0.6328], ["Al", 0.3122, 0.4909, 0.8847], ["Er", 0.2869, 0.7472, 0.0952], ["O", 0.5312, 0.4064, 0.2097], ["O", 0.4582, 0.7838, 0.1872], ["O", 0.1292, 0.0373, 0.3316], ["O", 0.4095, 0.7664, 0.6405], ["Er", 0.4894, 0.2056, 0.2098], ["Al", 0.804, 0.1454, 0.8022], ["Al", 0.3027, 0.9944, 0.899], ["Er", 0.6366, 0.7204, 0.2199], ["O", 0.9996, 0.6089, 0.2377], ["Er", 0.2029, 0.0768, 0.1516], ["O", 0.7988, 0.0272, 0.1667], ["O", 0.1679, 0.0186, 0.9637], ["O", 0.3224, 0.2331, 0.1036], ["O", 0.5338, 0.3508, 0.4607], ["Al", 0.1617, 0.9666, 0.6771], ["Al", 0.0547, 0.4976, 0.6736], ["O", 0.7878, 0.4854, 0.7508], ["Al", 0.6947, 0.0615, 0.2765], ["O", 0.1819, 0.4012, 0.6545], ["O", 0.2125, 0.2304, 0.4694], ["O", 0.6648, 0.2234, 0.7849], ["O", 0.9149, 0.6118, 0.9811], ["O", 0.6199, 0.8504, 0.029], ["O", 0.1122, 0.4794, 0.4019], ["O", 0.7744, 0.2536, 0.5825], ["O", 0.9629, 0.2964, 0.4039], ["O", 0.2397, 0.5753, 0.9855], ["Al", 0.826, 0.2399, 0.4397], ["Al", 0.2452, 0.2522, 0.6251], ["Al", 0.8881, 0.1132, 0.0717], ["Al", 0.0576, 0.9019, 0.9468], ["O", 0.944, 0.8837, 0.3053], ["O", 0.5025, 0.0211, 0.6397], ["Al", 0.8164, 0.7261, 0.5835], ["Al", 0.8353, 0.9305, 0.4045], ["O", 0.5941, 0.6072, 0.0641], ["Al", 0.0964, 0.882, 0.3048], ["O", 0.4322, 0.4241, 0.9698], ["Al", 0.607, 0.4321, 0.353], ["O", 0.6888, 0.658, 0.8472], ["O", 0.0216, 0.5425, 0.8135], ["O", 0.309, 0.5864, 0.7591], ["Al", 0.3782, 0.2534, 0.9559], ["Er", 0.9101, 0.4965, 0.3855], ["O", 0.2734, 0.8885, 0.7814], ["Al", 0.8628, 0.6112, 0.8322], ["O", 0.1599, 0.1335, 0.6878], ["O", 0.0551, 0.8799, 0.5927], ["Er", 0.5848, 0.1775, 0.5929], ["O", 0.7498, 0.3691, 0.3678], ["O", 0.519, 0.1977, 0.0047], ["O", 0.9173, 0.6693, 0.4875], ["O", 0.8133, 0.0897, 0.3922], ["Al", 0.7573, 0.3409, 0.1729], ["O", 0.1776, 0.8738, 0.181], ["O", 0.8038, 0.4957, 0.1984], ["O", 0.8357, 0.8814, 0.5497], ["Al", 0.0553, 0.7389, 0.5225], ["Al", 0.8842, 0.6102, 0.13], ["Al", 0.6525, 0.2303, 0.9427], ["O", 0.1078, 0.7527, 0.9736], ["O", 0.5351, 0.5032, 0.6646], ["O", 0.1286, 0.6262, 0.6082], ["Er", 0.1088, 0.197, 0.8594], ["O", 0.7056, 0.8867, 0.3253], ["O", 0.2684, 0.9811, 0.5502], ["O", 0.0405, 0.1773, 0.0428], ["O", 0.8086, 0.7436, 0.1482], ["Al", 0.2575, 0.5437, 0.6155]]}, "run_times": ["r²SCAN and HSE06 on the channel's crystal in our DFT code (8 atoms): 8 s on 16 vCPUs (Intel Xeon).", "melt and quench of the insulator on the channel with PET-MAD, 10 runs (290 atoms): 1,156 to 3,574 s each on 16 vCPUs (AMD EPYC, Intel Xeon).", "r²SCAN relaxation of the stack in our DFT code, 10 runs (386 atoms): 184 to 381 s each on 16 vCPUs (AMD EPYC, Intel Xeon).", "melt, quench and vibrations of the glass with PET-MAD, on its energy's gradient, 6 runs (115 atoms): 2,101 to 4,535 s each on 4 vCPUs (AMD EPYC, Intel Xeon).", "r²SCAN relaxation of the glass in our DFT code, 6 runs (115 atoms): 203 to 601 s each on 16 vCPUs (AMD EPYC, Intel Xeon).", "levels of the glass in our DFT code, once with HSE06 and twice with dielectric-dependent PBE0, 6 runs (115 atoms): 159 to 315 s each on 16 vCPUs (AMD EPYC, Intel Xeon)."]}